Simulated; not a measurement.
{"formula": "ScSe2", "space_group": "C2/m", "property": "point defect", "of": {"defect": "interstitial H"}, "method": {"name": "r²SCAN supercell at one k-point, searched from several starting structures in PBEsol, corrected for its size, and set against HSE06's band edges", "program": "VASP 6.6.1, with our DFT code for the band edges and the permittivity, and pydefect 0.10.1 for the correction", "known_error": "Hydrogen's levels were 0.07 eV from measured ones on average in eight semiconductors; formation energies were 0.5 eV off for Schottky and Frenkel pairs, nearly all in halides, and a like calculation of neutral oxygen vacancies was 0.8 eV off."}, "notes": ["Charges from +1 to −1 were calculated, in a supercell of 48 atoms whose images lie 9.5 Å apart. There, at one mean-value k-point, away from Γ, VASP relaxed 13 defect structures with PBEsol, and then, with r²SCAN, the best at each charge that the defect held. A relaxation stops, often at its first step in the second functional, once it is predicted to gain under 4 meV more in the first or 8 meV in the second, and that gain is counted. One that runs out of steps may have up to 50 meV left. The size correction (after Kumagai and Oba) uses a static permittivity of 12 to 24 by axis.", "H₂ is taken as no richer than at 1000 K and 1 bar, and all else is at 0 K.", "Only its likeliest places were calculated, so a lower one may have been missed. Only the nearest neighbours are listed, so longer bonds may be left out."], "caution": "Some of these results are doubtful; see the notes after them.", "structure": {"cell": {"a": 14.258, "b": 3.891, "c": 5.368, "beta": 99.61}, "sites": [["Sc", "4i", 0.1761, 0, 0.2168], ["Se", "4i", 0.1872, 0, 0.7228], ["Se", "4i", 0.459, 0, 0.7884]], "relaxed_in": "r²SCAN", "starting_structure": "a calculated one from the Alexandria database"}, "values": {"host_band_gap_eV": 0.9, "stable_charges": [1, 0], "transition_levels": [{"charges": "+1/0", "above_valence_band_eV": 0.88, "below_conduction_band_eV": 0.02, "kind": "shallow donor"}], "formation_energy_with_fermi_level_at_valence_band_top_eV": {"+1": 0.9, "0": 1.78}, "formation_energy_with_fermi_level_in_mid_gap_eV": 1.35, "growth_for_these_energies": {"favours_the_defect": "most", "chemical_potentials_from_elements_at_0_K_eV": {"H": -0.71}, "in_equilibrium_with": ["H₂ gas at 1000 K and 1 bar"]}}, "ground_state": {"method": "r²SCAN", "program": "our DFT code", "energy_above_hull_meV_per_atom": 58, "magnetic_order": "none"}, "notes_on_the_results": {"notes": ["Aligned by the mean electrostatic potential, HSE06's valence-band top lies 0.21 eV below r²SCAN's, and its conduction-band bottom 0.27 eV above r²SCAN's, whose gap is 0.41 eV with the supercell's settings. Unless it is said below, a deep level stays put while those edges move, so its depth changes by that edge's shift.", "The level (+1/0) is shallow: no deeper state of its electron was found by a search that began in PBEsol, and a hydrogen-like model with a calculated band mass of 0.5 free-electron masses binds it by roughly 0.023 eV.", "At a charge of +1, it has 1 Se at 1.50 Å.", "In r²SCAN the lowest state at a charge of −1 came from the proton's own structure, and lies 0.30 eV below the best from the other starting structures. From +1 to that state the H stays bonded to Se, and the highest filled orbital then has its largest share, 6%, on one Sc.", "With the Fermi level at the valence-band top, the formation energy is 2.69 eV at a charge of −1. By these runs that charge is never stable, and in a larger cell the defect may not keep it.", "The remaining notes are on the crystal's structure and ground state.", "In r²SCAN, a gap as narrow as this crystal's is often half the real one, or less."]}, "run_times": {"this_property": ["Our DFT code, r²SCAN single point (6 atoms, 72 k-points): 6 s on 4 vCPUs (AMD EPYC).", "Our DFT code, HSE06 single point with band energies (6 atoms, 135 k-points, bands at 6 k-points): 2.0 min on 16 vCPUs (AMD EPYC).", "Our DFT code, r²SCAN single point with band energies (6 atoms, 144 k-points, bands at 4 k-points): 7 s on 4 vCPUs (AMD EPYC).", "Our DFT code, r²SCAN DFPT Γ-point phonons, permittivity and Born charges with their ground state (6 atoms, 162 k-points, further k-points of its own for the field's response): 33 s on 16 vCPUs (AMD EPYC).", "pydefect, finite-size charge corrections, 14 runs: 2 to 3 s each on 4 vCPUs (AMD EPYC), summing to 33 s.", "Its runs, timed or not, include those on the perfect crystal, and any on an element, but not those behind its hull of competing phases."]}}